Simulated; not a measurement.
{"formula": "BaY4Si5O17", "space_group": "P2_1/m", "property": "spin–orbit splittings at the band edges", "method": {"name": "r²SCAN with spin–orbit coupling", "program": "dft", "known_error": "In our tests on 11 semiconductors with no atom heavier than tellurium, r²SCAN's split-off energies were typically 5% under the measured ones (in Carrier and Wei, arXiv:cond-mat/0403409), while its gaps are usually too narrow, and its spin splittings have had only one test against measurement (Sakano et al., arXiv:1205.3005)."}, "notes": ["The bands, and so the gap, were made self-consistent with spin–orbit coupling, with no atom moved.", "The crystal has an inversion, which with time reversal keeps every level twofold, so no band's spins are split.", "Coordinates of k are in the reciprocal axes of the conventional cell.", "The remaining notes are on the crystal's structure and ground state.", "The gap in r²SCAN is typically 20 to 30% too narrow, by our tests."], "structure": {"cell": {"a": 5.542, "b": 19.794, "c": 6.881, "beta": 106.65}, "sites": [["Ba", "2e", 0.2433, 0.25, 0.3107], ["Y", "4f", 0.3011, 0.0389, 0.6182], ["Y", "4f", 0.3523, 0.6584, 0.0185], ["Si", "2e", 0.0644, 0.25, 0.7807], ["Si", "4f", 0.1968, 0.0608, 0.0956], ["Si", "4f", 0.2284, 0.6358, 0.4927], ["O", "2a", 0, 0, 0], ["O", "2e", 0.3559, 0.25, 0.9186], ["O", "2e", 0.8665, 0.25, 0.9142], ["O", "4f", 0.0184, 0.1837, 0.6304], ["O", "4f", 0.0437, 0.1284, 0.1151], ["O", "4f", 0.1031, 0.5635, 0.5188], ["O", "4f", 0.3624, 0.6735, 0.703], ["O", "4f", 0.3696, 0.0732, 0.9412], ["O", "4f", 0.3741, 0.0342, 0.3131], ["O", "4f", 0.4194, 0.6295, 0.3516]], "relaxed_in": "r²SCAN", "starting_structure": "a calculated one from the Materials Project"}, "values": {"r²SCAN_gap_without_the_coupling_eV": 5.57, "r²SCAN_gap_with_the_coupling_eV": 5.57, "valence_top_at": "zone-boundary point k = (0, 0, 0.5)", "conduction_bottom_at": "Γ", "valence_spin_splitting_meV": 0, "valence_spin_splitting_coefficient_α_eV_Å": 0, "conduction_spin_splitting_meV": 0, "conduction_spin_splitting_coefficient_α_eV_Å": 0}, "ground_state": {"method": "r²SCAN", "program": "dft", "energy_above_hull_meV_per_atom": 0, "magnetic_order": "none"}, "notes_on_the_results": {"notes": ["Without the coupling, neither edge is a threefold level that lies clear of the other bands, so no split-off energy is given."]}, "run_times": {"this_property": ["r²SCAN+SOC single point with band energies (54 atoms, 12 k-points, with a search for the band edges over many further k-points): 49 s on 16 vCPUs (AMD EPYC)."]}}